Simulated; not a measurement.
{"formula": "TiNb2Sn", "space_group": "Ama2", "property": "Mössbauer parameters", "of": {"nucleus": "119Sn"}, "method": {"name": "r²SCAN", "program": "dft", "known_error": "In our tests its isomer shifts missed 27 measured ones by 0.12 mm/s on average, and its splittings were typically a quarter off, and too large for tin(II)."}, "notes": ["The parameters are for atoms at rest. Velocities are for the γ ray of 23.87 keV. The splitting has the sign of eQVzz, for the excited level's tabulated quadrupole moment Q of −132 mb (Stone, IAEA, INDC(NDS)-0833, 2021).", "The hyperfine field rests on the calculated magnetic order, leaves out its orbital and dipolar parts, and isn't given as a value. At Sb in Pd₂MnSb it was 15% too large (Phys. Rev. C 13, OSTI 7362589).", "The isomer shift is against CaSnO₃ or SnO₂, from the density at the nucleus by a straight line that is fitted to the measured shifts of 27 sites. How well it ranks similar crystals hasn't been tested.", "Spin–orbit coupling is left out, which can move the gradients at and beside Sn. In our tests it moved some heavy elements' by next to nothing, and Bi's in Bi₂Se₃ by over half.", "The gradients are those of the magnetic state, whose order, uneven filling of the orbitals or slight distortion can give a site a gradient or an asymmetry that the structure's symmetry forbids.", "A range runs over a site's atoms, which the magnetic state makes differ."], "caution": "The crystal's structure or ground state is in some doubt; see the notes after the results.", "values": {"sites": {"Sn": {"isomer_shift_mm_per_s": 1.43, "quadrupole_splitting_mm_per_s": 0.07, "Vzz_1e21_V_per_m2": {"from": -0.87, "to": -0.81}, "asymmetry": {"from": 0.48, "to": 0.56}, "Vzz_axis": "along a", "contact_hyperfine_field_T": null}}}, "structure": {"cell": {"a": 5.248, "b": 7.466, "c": 7.524}, "sites": [["Ti", "4b", 0.25, 0.1304, 0], ["Nb", "4a", 0, 0, 0.3899], ["Nb", "4b", 0.25, 0.3791, 0.2566], ["Sn", "4b", 0.25, 0.2565, 0.6318]], "relaxed_in": "r²SCAN", "starting_structure": "a calculated one from the Open Quantum Materials Database"}, "ground_state": {"method": "r²SCAN", "program": "dft", "energy_above_hull_meV_per_atom": 37, "magnetic_order": "antiferromagnetic", "kind_of_order_is_decided_in_this_method": false}, "notes_on_the_results": {"notes": ["At Sn the calculation gives a contact hyperfine field of size 6.4 to 8.2 T.", "By Löwdin's projections, Sn's valence shell holds 1.24 s and 3.16 p electrons, of which the p orbital along the axis of Vzz holds 1.06 electrons, and the two across it 1.05 each on average. These counts move charge from anions to cations, so they compare only between sites with like neighbours, and to about 0.03 electron. In our tests an imbalance of under 0.2 electron followed the gradient poorly. In a few test crystals an s electron was worth about +3.6 mm/s of shift, and a p electron −0.4.", "The remaining notes are on the crystal's structure and ground state.", "The magnetic order is undecided, since the lowest states are too close to rank with confidence. DFT often gives a metal weak moments that the real one lacks, so this one's may not be real."]}, "run_times": {"this_property": ["r²SCAN single point with electric field gradients, 2 runs (32 atoms, spin-polarised): 2.5 min (180 k-points) and 4.0 min (96 k-points) on 16 vCPUs.", "r²SCAN single point (32 atoms, 160 k-points, spin-polarised): 5.1 min on 16 vCPUs (AMD EPYC).", "Together these used 3.1 vCPU-hours."]}}